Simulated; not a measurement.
{"formula": "ZnGa2S4", "space_group": "I-4", "property": "the band gap in LAK, TASK, mTASK or HLE17, semilocal stand-ins for a hybrid", "method": {"name": "a meta-GGA made for gaps, starting from the crystal as relaxed in r²SCAN", "program": "VASP 6.6.1", "settings": {"functional": "HLE17"}, "run_in": "HLE17", "in_general": "Each meta-GGA is self-consistent on the ground state's structure and magnetic order, without spin–orbit coupling. Against measured gaps, our mean signed errors for s–p semiconductors and for insulators over 4.5 eV were: TASK +0.1 and −0.5 eV, mTASK +0.4 and +0.5, LAK −0.2 and −2.4, HLE17 −0.3 and −1.7, and r²SCAN −0.6 and −2.5. All were low for oxides with empty d shells, and TASK averaged −0.7 in oxides and fluorides. VASP gives the levels, and our own scripts find the band edges. Any check in GPAW calls Libxc through a wrapper of our own for LAK and HLE17, and makes some of its PAW files afresh.", "caveats": ["HLE17's authors scaled its exchange and correlation empirically, partly to match semiconductors' measured band gaps, and this crystal may have been among those used."]}, "structure": {"cell": {"a": 5.311, "c": 10.399}, "sites": [["Zn", "2a", 0, 0, 0], ["Ga", "2b", 0, 0, 0.5], ["Ga", "2c", 0, 0.5, 0.25], ["S", "8g", 0.241, 0.2503, 0.6301]], "relaxed_in": "r²SCAN", "starting_structure": "a calculated one from the Materials Project"}, "values": {"band_gap_in_HLE17_in_eV": 3.09, "excess_of_the_least_direct_gap_over_the_band_gap_in_HLE17_in_eV": 0}, "notes_on_the_results": {"notes": ["Band gap in HLE17, by VASP, on the structure that r²SCAN gave: 3.09 eV, direct, at Γ.", "Band gap in r²SCAN itself, by our DFT code in the ground state: 2.93 eV, direct, at Γ."]}, "run_times": {"this_calculation": ["VASP, HLE17 ground state and band-edge search (7 atoms, 75 k-points): 2.3 min on 16 vCPUs (AMD EPYC)."]}}